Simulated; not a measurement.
{"formula": "LaAuO3", "space_group": "P2_1/m", "property": "effective masses", "method": {"name": "r²SCAN without spin–orbit coupling or phonons, as the bare bands' conductivity masses, averaged over each edge's carriers at 300 K", "program": "The DFT code and BoltzTraP2 26.3.1", "known_error": "We have no test on the edges of a gap that may lie between d levels, whose masses depend strongly on the functional."}, "notes": ["A carrier's mass is the harmonic mean over directions.", "The distance to the next band is the least at one k-point, among the states within 0.1 eV of the edge.", "Spin–orbit coupling on its heavy atoms can change the masses markedly.", "Coordinates of k are in the reciprocal axes of the conventional cell.", "The remaining notes are on the crystal's structure and ground state.", "In our tests on compounds of Rh, Ir, Pd, Pt or Au with oxygen or a halogen, the gap in r²SCAN was typically 30 to 50% narrower than HSE06's, which may itself be too wide."], "caution": "The crystal's structure or ground state is in some doubt; see the notes after the results.", "values": {"electron_mass_mₑ": 2.8, "electron_masses_by_direction_mₑ": {"along b": 1.8, "along a": 2.0, "normal to the ab plane": 46}, "electron_density_of_states_mass_mₑ": 6.2, "effective_density_of_conduction_states_at_300_K_per_cm3": 3.9e+20, "conduction_bottom_at": "near k = (0.2, 0, 0.17)", "distance_to_the_next_conduction_band_eV": 0.72, "hole_mass_mₑ": 2.1, "hole_masses_by_direction_mₑ": {"at 7° from [101]": 1.4, "along b": 1.9, "at 21° from [10−1]": 6.3}, "hole_density_of_states_mass_mₑ": 2.4, "effective_density_of_valence_states_at_300_K_per_cm3": 9.1e+19, "valence_top_at": "zone-boundary point k = (0.5, 0, −0.5)", "distance_to_the_next_valence_band_eV": 0.26}, "structure": {"cell": {"a": 3.97, "b": 6.596, "c": 6.485, "beta": 111.81}, "sites": [["La", "2e", 0.2997, 0.25, 0.5899], ["Au", "2a", 0, 0, 0], ["O", "2e", 0.709, 0.25, -0.0037], ["O", "4f", 0.1437, 0.5271, 0.3287]], "relaxed_in": "r²SCAN", "starting_structure": "a calculated one from the Alexandria database"}, "ground_state": {"method": "r²SCAN", "program": "dft", "energy_above_hull_meV_per_atom": 26, "magnetic_order": "none"}, "notes_on_the_results": {"notes": ["The remaining notes are on the crystal's structure and ground state.", "The crystal's relaxation moved far from the starting structure.", "The crystal lies 26 meV per atom above another structure of this formula, a measured one (COD 1510212) in space group Pbcm."]}, "run_times": {"this_property": ["r²SCAN single point with band energies, 2 runs (10 atoms, 60 k-points): 8 s (bands at 1 k-point) and 14 s (bands at 103 k-points) on 4 vCPUs.", "r²SCAN single point with band energies, 4 runs (10 atoms, 60 k-points): from 8 s (bands at 254 k-points) to 14 s (bands at 281 k-points) on 16 vCPUs (AMD EPYC), summing to 42 s.", "BoltzTraP2, band interpolation and Boltzmann transport (10 atoms, 4 bands, 598 irreducible k-points): 8 s on 4 vCPUs (Intel Xeon).", "Together these used 13 vCPU-minutes."]}}